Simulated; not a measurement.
{"formula": "ZrTi4Zn", "space_group": "P4/mmm", "property": "relaxed structure and formation energy", "method": {"name": "r²SCAN", "program": "dft", "known_error": "On alloys and other crystals with few anions or none in our tests, it missed measured formation enthalpies by 0.05 eV per atom and volumes by 1.5% on average. Its competing phases and elements may have used any of our builds. Put on one zero, their energies agreed within 0.13 meV per atom in nine of ten, but about one magnetic run in fifty ended in another state."}, "notes": ["A learned potential took the relaxation's first steps, and DFT finished it. No distortion of lower symmetry was looked for, except any that an order of spins or orbitals brings, so the crystal may be unstable against one.", "The hull is built from a list of measured and predicted phases of these elements, in the same method. Most of those were relaxed by a learned potential and then loosely by DFT, which in a few left the potential's cell as it was.", "In our tests the cohesive energies of 22 transition metals missed by 0.4 eV per atom on average, and a compound carries its elements' errors in proportion.", "The states at the Fermi level are averaged over about 0.1 eV.", "A label such as Ti1 counts that element's sites, in the structure's order.", "The formation energy is relative to ω-Zr (lower in r²SCAN than its usual form), ω-Ti (lower in r²SCAN than its usual form) and hcp Zn.", "Our list of phases has no other structure of this formula, so none was compared."], "values": {"formation_energy_eV_per_atom": -0.04, "energy_above_hull_meV_per_atom": 68, "cohesive_energy_eV_per_atom": 4.36, "band_gap_eV": 0.0, "states_at_fermi_level_per_eV_per_atom": 1.09, "unenhanced_sommerfeld_coefficient_mJ_per_K2_per_mol_of_atoms": 2.58, "density_g_per_cm3": 5.44, "volume_Å3_per_atom": 17.69, "magnetic_order": "none", "dimensions_of_bonding": 3, "is_polar": false, "nearest_neighbours_Å": {"Ti–Zn": 2.75, "Ti–Ti": 2.83, "Zr–Zr": 2.99}, "neighbours": {"Zr": "4 Zr at 2.99 Å and 8 Ti at 3.12 Å [cuboctahedron]", "Ti1": "4 Zn at 2.75 Å and 8 Ti (4 at 2.83 and 4 at 2.99 Å) [cuboctahedron]", "Ti2": "8 Ti (4 at 2.83 and 4 at 2.99 Å) and 4 Zr at 3.12 Å [cuboctahedron]", "Zn": "8 Ti at 2.75 Å and 4 Zn at 2.99 Å [cuboctahedron]"}, "lowest_mixture_of_other_formulas": [{"formula": "Ti", "share_of_atoms": 0.667}, {"formula": "ZrZn", "space_group": "Pm-3m", "share_of_atoms": 0.333, "formation_energy_eV_per_atom": -0.322, "structure_is_from": "the Materials Project"}], "energy_above_that_mixture_meV_per_atom": 68}, "structure": {"cell": {"a": 2.987, "c": 11.901}, "sites": [["Zr", "1a", 0, 0, 0], ["Ti", "2g", 0, 0, 0.3515], ["Ti", "2h", 0.5, 0.5, 0.193], ["Zn", "1d", 0.5, 0.5, 0.5]], "relaxed_in": "r²SCAN", "before_relaxation": {"source": "a calculated one from the Alexandria database", "space_group": "P4/mmm", "cell": {"a": 2.982, "c": 12.006}, "sites": [["Zr", "1a", 0, 0, 0], ["Ti", "2g", 0, 0, 0.3486], ["Ti", "2h", 0.5, 0.5, 0.191], ["Zn", "1d", 0.5, 0.5, 0.5]]}}, "notes_on_the_results": {"notes": ["No lower state came from starting with parallel or opposed spins."]}, "run_times": {"relaxation_and_ground_state": ["The learned potential PET-MAD, first guess at the structure, which DFT may not use (6 atoms): 17 s on 4 vCPUs (AMD EPYC).", "r²SCAN single point, 16 runs: from 7 s (6 atoms, 400 k-points, light settings) to 26 s (12 atoms, 200 k-points, spin-polarised, light settings) on 4 vCPUs (AMD EPYC), summing to 4.1 min.", "r²SCAN single point, 2 runs (12 atoms, 200 k-points, spin-polarised, light settings): 12 to 14 s each on 16 vCPUs (AMD EPYC).", "r²SCAN relaxation (6 atoms, 392 k-points, 6 steps): 16 s on 4 vCPUs (AMD EPYC).", "r²SCAN single point with band energies (6 atoms, 400 k-points, bands at 207 k-points): 13 s on 4 vCPUs (AMD EPYC).", "Together these used 26 vCPU-minutes."]}}